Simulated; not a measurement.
{"material": "Zn₀.₀₆₂₅Cd₀.₉₃₇₅S/InP on InP(110)", "family": "junctions between semiconductors of different families", "design": {"substrate": "InP", "face": "110", "first": "Zn0.0625Cd0.9375S", "second": "InP"}, "junction": "Zn₀.₀₆₂₅Cd₀.₉₃₇₅S/InP on InP(110)", "substrate": "InP", "face": "110", "method": "VASP. Each layer is strained to the substrate's lattice and relaxed in r²SCAN+rVV10. Its band edges are HSE06's, plus the shift that spin–orbit coupling gives the valence edge in r²SCAN. A superlattice of the two, relaxed in r²SCAN, lines them up. An alloy's conduction edge is the centre of its lowest unfolded valley. Its valence edge comes from the centre of its cell's three top levels, split again by the standard three-band formula, with its parents' calculated splitting under this strain and the cell's own strength of spin–orbit coupling.", "check_against_measurements": {"summary": "Against 14 measured junctions between families, the barrier for holes missed by 0.38 eV on average and by up to 0.75. Ten have germanium or its tin alloy as one side, six of them from one laboratory, and all ten steps came out too large in size. Only two join a III–V to a II–VI, and both came out about 0.2 eV too small. The other two, with silicon and copper chloride, came out 0.6 eV too small, and silicon-rich layers were left out of these rules after that was seen. Ten were measured on (001), where the offset depends on the interface's make-up, and all were calculated on (110). Barriers for electrons missed by 0.34 on average, their changes were no better than predicting none, and the gaps weren't scored.", "properties": {"barrier for holes": {"bar": "missed, with values 0.38 eV off on average against a bar of 0.34, though its error in a change is 0.17 where predicting no change has 0.49", "least_change_taken_as_resolved": "0.65 eV"}}, "failed": {"barrier for electrons": "an error in a change of 0.34 eV, against a bar of 0.17 and 0.33 for predicting no change"}}, "limits": "The atoms are at rest and the interfaces abrupt. Each layer is taken as coherent and uniform, whether or not it could be grown so. This method's gaps are mostly too small, by up to about 0.3 eV in cubic III–V compounds, 0.5 in cubic II–VI ones and 0.9 in ZnO, so it can close a narrow gap that is really open. Real interfaces between families mix and dope each other, which is left out. Against the centre of the top levels in cells of 256 atoms, in r²SCAN without spin–orbit coupling, an alloy's valence edge was mostly within 0.04 eV, but up to 0.12 too low in alloys of very unlike anions, whose highest, partly localised level lay up to 0.18 above it. The small cell also mixes the valleys, so the conduction edge can lie 0.3 eV above the cell's lowest level, and is then uncertain by about 0.1.", "definition": "A barrier is the step in energy that a carrier meets in passing from the first layer into the second, as the mean of the superlattice's two interfaces. For electrons it is the second layer's conduction edge less the first's, and for holes the first layer's valence edge less the second's.", "barriers_eV": {"HSE06": {"electrons": 0.204, "holes": -0.883}, "HSE06 with spin–orbit coupling": {"electrons": 0.204, "holes": -0.902}}, "alignment_as_calculated": "of type II, with electrons in the first layer and holes in the second, whose edges lie 1.18 eV apart, though its smaller barrier is near enough to zero for the method's error to change the type", "first_layer": {"material": "Zn0.0625Cd0.9375S", "cell": "one special quasirandom structure of 32 atoms", "unstrained_a_by_Vegards_law_A": 5.832, "mean_strain_in_plane_percent": 0.91, "strain_along_growth_axis_percent": -0.96, "mean_tensile_stress_in_plane_GPa": 0.9, "mean_bond_lengths_A": {"Cd–S": 2.545, "Zn–S": 2.37}, "band_gap_eV": {"HSE06": 2.09, "HSE06 with spin–orbit coupling": 2.082}, "HSE06_valleys_above_conduction_edge_eV": {"Γ": [0.0], "L": [1.87, 1.87, 1.98, 1.98], "X": [2.32, 2.32, 2.3], "Δ": [2.42, 2.42, 2.4]}, "splitting_of_top_two_valence_bands_from_its_parents_under_this_strain_eV": 0.061, "small_cells_own_highest_level_above_the_valence_edge_eV": -0.0, "structure_before_relaxing": {"cell_A": [[8.323, 0.0, 0.0], [0.0, 11.77, 0.0], [0.0, 0.0, 8.203]], "symbols": ["Zn", "S", "Cd", "S", "Cd", "S", "Cd", "S", "Cd", "S", "Cd", "S", "Cd", "S", "Cd", "S", "Cd", "S", "Cd", "S", "Cd", "S", "Cd", "S", "Cd", "S", "Cd", "S", "Cd", "S", "Cd", "S"], "positions_A": [[0.0, 0.0, 1.025], [0.0, 1.471, 3.076], [2.081, 2.942, 3.076], [2.081, 4.414, 1.025], [0.0, 0.0, 5.127], [0.0, 1.471, 7.178], [2.081, 2.942, 7.178], [2.081, 4.414, 5.127], [0.0, 5.885, 1.025], [0.0, 7.356, 3.076], [2.081, 8.828, 3.076], [2.081, 10.299, 1.025], [0.0, 5.885, 5.127], [0.0, 7.356, 7.178], [2.081, 8.828, 7.178], [2.081, 10.299, 5.127], [4.161, 0.0, 1.025], [4.161, 1.471, 3.076], [6.242, 2.942, 3.076], [6.242, 4.414, 1.025], [4.161, 0.0, 5.127], [4.161, 1.471, 7.178], [6.242, 2.942, 7.178], [6.242, 4.414, 5.127], [4.161, 5.885, 1.025], [4.161, 7.356, 3.076], [6.242, 8.828, 3.076], [6.242, 10.299, 1.025], [4.161, 5.885, 5.127], [4.161, 7.356, 7.178], [6.242, 8.828, 7.178], [6.242, 10.299, 5.127]]}, "structure_after_relaxing": {"cell_A": [[8.323, 0.0, 0.0], [0.0, 11.77, 0.0], [0.0, 0.0, 8.169]], "symbols": ["Zn", "S", "Cd", "S", "Cd", "S", "Cd", "S", "Cd", "S", "Cd", "S", "Cd", "S", "Cd", "S", "Cd", "S", "Cd", "S", "Cd", "S", "Cd", "S", "Cd", "S", "Cd", "S", "Cd", "S", "Cd", "S"], "positions_A": [[0.0, -0.001, 1.021], [0.0, 1.371, 2.946], [2.052, 2.891, 3.045], [2.081, 4.421, 1.021], [0.0, -0.001, 5.105], [-0.0, 1.371, 7.265], [2.052, 2.891, 7.166], [2.074, 4.389, 5.105], [0.0, 5.872, 1.021], [0.0, 7.37, 3.063], [2.061, 8.856, 3.032], [1.957, 10.423, 1.021], [-0.0, 5.865, 5.105], [-0.0, 7.37, 7.148], [2.061, 8.856, 7.179], [2.08, 10.313, 5.105], [4.161, -0.027, 1.021], [4.161, 1.477, 3.061], [6.271, 2.891, 3.045], [6.242, 4.421, 1.021], [4.161, -0.013, 5.105], [4.161, 1.477, 7.15], [6.271, 2.891, 7.166], [6.248, 4.389, 5.105], [4.161, 5.881, 1.021], [4.161, 7.404, 3.055], [6.262, 8.856, 3.032], [6.365, 10.423, 1.021], [4.161, 5.876, 5.105], [4.161, 7.404, 7.155], [6.262, 8.856, 7.179], [6.243, 10.313, 5.105]]}}, "second_layer": {"material": "InP", "cell": "four atoms", "unstrained_a_by_Vegards_law_A": 5.885, "mean_strain_in_plane_percent": 0.0, "strain_along_growth_axis_percent": -0.0, "mean_tensile_stress_in_plane_GPa": -0.0, "mean_bond_lengths_A": {"In–P": 2.548}, "band_gap_eV": {"HSE06": 1.411, "HSE06 with spin–orbit coupling": 1.384}, "HSE06_valleys_above_conduction_edge_eV": {"Γ": [0.0], "L": [0.81, 0.81, 0.81, 0.81], "X": [0.97, 0.97, 0.97], "Δ": [1.04, 1.04, 1.04]}, "r2SCAN_splitting_of_top_two_valence_bands_eV": 0.0, "structure_before_relaxing": {"cell_A": [[4.161, 0.0, 0.0], [0.0, 5.885, 0.0], [0.0, 0.0, 4.161]], "symbols": ["In", "P", "In", "P"], "positions_A": [[0.0, 0.0, 1.04], [0.0, 1.471, 3.121], [2.081, 2.942, 3.121], [2.081, 4.414, 1.04]]}, "structure_after_relaxing": {"cell_A": [[4.161, 0.0, 0.0], [0.0, 5.885, 0.0], [0.0, 0.0, 4.161]], "symbols": ["In", "P", "In", "P"], "positions_A": [[0.0, 0.0, 1.04], [0.0, 1.471, 3.121], [2.081, 2.942, 3.121], [2.081, 4.414, 1.04]]}}, "superlattice_before_relaxing": {"cell_A": [[8.323, 0.0, 0.0], [0.0, 11.77, 0.0], [0.0, 0.0, 32.983]], "symbols": ["Zn", "S", "Cd", "S", "Cd", "S", "Cd", "S", "Cd", "S", "Cd", "S", "Cd", "S", "Cd", "S", "Cd", "S", "Cd", "S", "Cd", "S", "Cd", "S", "Cd", "S", "Cd", "S", "Cd", "S", "Cd", "S", "Zn", "S", "Cd", "S", "Cd", "S", "Cd", "S", "Cd", "S", "Cd", "S", "Cd", "S", "Cd", "S", "Cd", "S", "Cd", "S", "Cd", "S", "Cd", "S", "Cd", "S", "Cd", "S", "Cd", "S", "Cd", "S", "In", "P", "In", "P", "In", "P", "In", "P", "In", "P", "In", "P", "In", "P", "In", "P", "In", "P", "In", "P", "In", "P", "In", "P", "In", "P", "In", "P", "In", "P", "In", "P", "In", "P", "In", "P", "In", "P", "In", "P", "In", "P", "In", "P", "In", "P", "In", "P", "In", "P", "In", "P", "In", "P", "In", "P", "In", "P", "In", "P", "In", "P", "In", "P"], "positions_A": [[0.0, 11.769, 1.021], [0.0, 1.371, 2.946], [2.052, 2.891, 3.045], [2.081, 4.421, 1.021], [0.0, 11.769, 5.105], [0.0, 1.371, 7.265], [2.052, 2.891, 7.166], [2.074, 4.389, 5.105], [0.0, 5.872, 1.021], [0.0, 7.37, 3.063], [2.061, 8.856, 3.032], [1.957, 10.423, 1.021], [8.323, 5.865, 5.105], [0.0, 7.37, 7.148], [2.061, 8.856, 7.179], [2.08, 10.313, 5.105], [4.161, 11.743, 1.021], [4.161, 1.477, 3.061], [6.271, 2.891, 3.045], [6.242, 4.421, 1.021], [4.161, 11.757, 5.105], [4.161, 1.477, 7.15], [6.271, 2.891, 7.166], [6.248, 4.389, 5.105], [4.161, 5.881, 1.021], [4.161, 7.404, 3.055], [6.262, 8.856, 3.032], [6.365, 10.423, 1.021], [4.161, 5.876, 5.105], [4.161, 7.404, 7.155], [6.262, 8.856, 7.179], [6.243, 10.313, 5.105], [0.0, 11.769, 9.19], [0.0, 1.371, 11.115], [2.052, 2.891, 11.213], [2.081, 4.421, 9.19], [0.0, 11.769, 13.274], [0.0, 1.371, 15.433], [2.052, 2.891, 15.335], [2.074, 4.389, 13.274], [0.0, 5.872, 9.19], [0.0, 7.37, 11.232], [2.061, 8.856, 11.2], [1.957, 10.423, 9.19], [8.323, 5.865, 13.274], [0.0, 7.37, 15.316], [2.061, 8.856, 15.348], [2.08, 10.313, 13.274], [4.161, 11.743, 9.19], [4.161, 1.477, 11.23], [6.271, 2.891, 11.213], [6.242, 4.421, 9.19], [4.161, 11.757, 13.274], [4.161, 1.477, 15.318], [6.271, 2.891, 15.335], [6.248, 4.389, 13.274], [4.161, 5.881, 9.19], [4.161, 7.404, 11.224], [6.262, 8.856, 11.2], [6.365, 10.423, 9.19], [4.161, 5.876, 13.274], [4.161, 7.404, 15.324], [6.262, 8.856, 15.348], [6.243, 10.313, 13.274], [0.0, 0.0, 17.378], [0.0, 1.471, 19.458], [2.081, 2.942, 19.458], [2.081, 4.414, 17.378], [0.0, 0.0, 21.539], [0.0, 1.471, 23.62], [2.081, 2.942, 23.62], [2.081, 4.414, 21.539], [0.0, 0.0, 25.7], [0.0, 1.471, 27.781], [2.081, 2.942, 27.781], [2.081, 4.414, 25.7], [0.0, 0.0, 29.862], [0.0, 1.471, 31.942], [2.081, 2.942, 31.942], [2.081, 4.414, 29.862], [0.0, 5.885, 17.378], [0.0, 7.356, 19.458], [2.081, 8.828, 19.458], [2.081, 10.299, 17.378], [0.0, 5.885, 21.539], [0.0, 7.356, 23.62], [2.081, 8.828, 23.62], [2.081, 10.299, 21.539], [0.0, 5.885, 25.7], [0.0, 7.356, 27.781], [2.081, 8.828, 27.781], [2.081, 10.299, 25.7], [0.0, 5.885, 29.862], [0.0, 7.356, 31.942], [2.081, 8.828, 31.942], [2.081, 10.299, 29.862], [4.161, 0.0, 17.378], [4.161, 1.471, 19.458], [6.242, 2.942, 19.458], [6.242, 4.414, 17.378], [4.161, 0.0, 21.539], [4.161, 1.471, 23.62], [6.242, 2.942, 23.62], [6.242, 4.414, 21.539], [4.161, 0.0, 25.7], [4.161, 1.471, 27.781], [6.242, 2.942, 27.781], [6.242, 4.414, 25.7], [4.161, 0.0, 29.862], [4.161, 1.471, 31.942], [6.242, 2.942, 31.942], [6.242, 4.414, 29.862], [4.161, 5.885, 17.378], [4.161, 7.356, 19.458], [6.242, 8.828, 19.458], [6.242, 10.299, 17.378], [4.161, 5.885, 21.539], [4.161, 7.356, 23.62], [6.242, 8.828, 23.62], [6.242, 10.299, 21.539], [4.161, 5.885, 25.7], [4.161, 7.356, 27.781], [6.242, 8.828, 27.781], [6.242, 10.299, 25.7], [4.161, 5.885, 29.862], [4.161, 7.356, 31.942], [6.242, 8.828, 31.942], [6.242, 10.299, 29.862]]}, "superlattice_after_relaxing": {"cell_A": [[8.323, 0.0, 0.0], [0.0, 11.77, 0.0], [0.0, 0.0, 32.983]], "symbols": ["Zn", "S", "Cd", "S", "Cd", "S", "Cd", "S", "Cd", "S", "Cd", "S", "Cd", "S", "Cd", "S", "Cd", "S", "Cd", "S", "Cd", "S", "Cd", "S", "Cd", "S", "Cd", "S", "Cd", "S", "Cd", "S", "Zn", "S", "Cd", "S", "Cd", "S", "Cd", "S", "Cd", "S", "Cd", "S", "Cd", "S", "Cd", "S", "Cd", "S", "Cd", "S", "Cd", "S", "Cd", "S", "Cd", "S", "Cd", "S", "Cd", "S", "Cd", "S", "In", "P", "In", "P", "In", "P", "In", "P", "In", "P", "In", "P", "In", "P", "In", "P", "In", "P", "In", "P", "In", "P", "In", "P", "In", "P", "In", "P", "In", "P", "In", "P", "In", "P", "In", "P", "In", "P", "In", "P", "In", "P", "In", "P", "In", "P", "In", "P", "In", "P", "In", "P", "In", "P", "In", "P", "In", "P", "In", "P", "In", "P", "In", "P"], "positions_A": [[0.0, 11.762, 0.94], [0.0, 1.273, 2.939], [2.055, 2.784, 3.023], [2.081, 4.355, 1.007], [0.0, 11.667, 5.092], [0.0, 1.275, 7.243], [2.053, 2.793, 7.145], [2.074, 4.288, 5.08], [-0.0, 5.869, 0.931], [-0.0, 7.269, 3.057], [2.061, 8.752, 3.0], [1.957, 10.354, 0.988], [8.323, 5.765, 5.098], [0.0, 7.268, 7.144], [2.06, 8.757, 7.154], [2.079, 10.212, 5.075], [4.161, 11.742, 0.93], [4.161, 1.371, 3.056], [6.268, 2.784, 3.023], [6.241, 4.355, 1.007], [4.161, 11.654, 5.103], [4.161, 1.376, 7.148], [6.27, 2.793, 7.145], [6.248, 4.288, 5.08], [4.161, 5.875, 0.948], [4.161, 7.307, 3.06], [6.262, 8.752, 3.0], [6.366, 10.354, 0.988], [4.161, 5.774, 5.101], [4.161, 7.307, 7.147], [6.262, 8.757, 7.154], [6.244, 10.212, 5.075], [0.0, 11.667, 9.161], [0.0, 1.265, 11.083], [2.054, 2.778, 11.189], [2.082, 4.321, 9.172], [-0.0, 11.656, 13.234], [0.0, 1.405, 15.303], [2.077, 2.933, 15.393], [2.078, 4.295, 13.232], [-0.0, 5.775, 9.194], [-0.0, 7.275, 11.24], [2.058, 8.765, 11.184], [1.957, 10.324, 9.167], [8.322, 5.757, 13.279], [-0.0, 7.282, 15.336], [2.083, 8.799, 15.402], [2.079, 10.202, 13.274], [4.161, 11.644, 9.193], [4.161, 1.361, 11.251], [6.269, 2.778, 11.189], [6.241, 4.321, 9.172], [4.161, 11.647, 13.308], [4.161, 1.417, 15.347], [6.246, 2.933, 15.393], [6.245, 4.295, 13.232], [4.161, 5.785, 9.183], [4.161, 7.32, 11.211], [6.264, 8.765, 11.184], [6.366, 10.324, 9.167], [4.161, 5.765, 13.236], [4.161, 7.273, 15.316], [6.239, 8.799, 15.402], [6.244, 10.202, 13.274], [0.0, 0.021, 17.445], [0.0, 1.571, 19.464], [2.08, 3.047, 19.482], [2.08, 4.474, 17.388], [0.0, 0.1, 21.552], [0.0, 1.566, 23.639], [2.079, 3.038, 23.642], [2.08, 4.512, 21.565], [-0.0, 0.099, 25.728], [-0.0, 1.579, 27.808], [2.082, 3.05, 27.8], [2.08, 4.513, 25.717], [-0.0, 0.109, 29.892], [0.0, 1.446, 32.057], [2.057, 2.924, 31.89], [2.077, 4.508, 29.897], [0.0, 5.903, 17.47], [0.0, 7.463, 19.473], [2.08, 8.936, 19.481], [2.081, 10.358, 17.384], [0.0, 5.983, 21.552], [0.0, 7.458, 23.627], [2.08, 8.927, 23.64], [2.081, 10.399, 21.564], [0.0, 5.981, 25.7], [-0.0, 7.449, 27.776], [2.084, 8.915, 27.79], [2.081, 10.397, 25.719], [0.0, 5.988, 29.859], [0.0, 7.431, 31.939], [2.061, 8.887, 31.878], [2.08, 10.41, 29.853], [4.161, 0.02, 17.467], [4.161, 1.576, 19.474], [6.243, 3.047, 19.482], [6.243, 4.474, 17.388], [4.161, 0.099, 21.552], [4.161, 1.57, 23.628], [6.243, 3.038, 23.642], [6.242, 4.512, 21.565], [4.161, 0.098, 25.703], [4.161, 1.58, 27.77], [6.24, 3.05, 27.8], [6.243, 4.513, 25.717], [4.161, 0.108, 29.843], [4.161, 1.528, 31.934], [6.266, 2.924, 31.89], [6.246, 4.508, 29.897], [4.161, 5.904, 17.46], [4.161, 7.462, 19.469], [6.243, 8.936, 19.481], [6.241, 10.358, 17.384], [4.161, 5.984, 21.553], [4.161, 7.457, 23.634], [6.242, 8.927, 23.64], [6.242, 10.399, 21.564], [4.161, 5.981, 25.711], [4.161, 7.437, 27.8], [6.239, 8.915, 27.79], [6.242, 10.397, 25.719], [4.161, 5.993, 29.907], [4.161, 7.472, 31.977], [6.261, 8.887, 31.878], [6.242, 10.41, 29.853]]}, "run_times": ["r²SCAN+rVV10 relaxation of a strained layer in VASP, 2 runs (4 to 32 atoms): 53 to 1,216 s each on 16 vCPUs (AMD EPYC, Intel Xeon).", "r²SCAN and HSE06 levels of a strained layer in VASP, 2 runs (4 to 32 atoms): 90 to 2,005 s each on 16 vCPUs (AMD EPYC, Intel Xeon).", "r²SCAN levels of a strained layer, without and with spin–orbit coupling, in VASP, 2 runs (4 to 32 atoms): 52 to 512 s each on 16 vCPUs (AMD EPYC, Intel Xeon).", "r²SCAN relaxation of the superlattice in VASP, 2 runs (128 atoms): 2,140 to 5,351 s each on 60 vCPUs (AMD EPYC, Intel Xeon)."]}